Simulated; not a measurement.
{"formula": "Ag3MnI2Cl6", "space_group": "C2/m", "property": "relaxed structure and formation energy", "method": {"name": "r²SCAN+U+rVV10 (U = 1.7 eV on Mn)", "program": "dft", "known_error": "On oxides and halides with a U in our tests, it missed measured formation enthalpies by 0.03 eV per atom and volumes by 2% on average. Its competing phases and elements may have used any of our builds. Put on one zero, their energies agreed within 0.13 meV per atom in nine of ten, but about one magnetic run in fifty ended in another state."}, "notes": ["A learned potential took the relaxation's first steps, and DFT finished it. No distortion of lower symmetry was looked for, except any that an order of spins or orbitals brings, so the crystal may be unstable against one.", "The values with spin–orbit coupling rest on a further run, with no atom moved and the spins started along c. All the others leave it out.", "The hull is built from a list of measured and predicted phases of these elements, in the same method. Most of those were relaxed by a learned potential and then loosely by DFT, which in a few left the potential's cell as it was.", "The energies of the metals with a U, and of O₂, F₂ and Cl₂, each have a shift that is fitted to measured formation enthalpies.", "The states at the Fermi level are averaged over about 0.1 eV.", "A label such as Ag1 counts that element's sites, in the structure's order.", "The formation energy is relative to fcc Ag, Mn's fitted energy, solid I₂ and Cl₂'s fitted energy.", "Our list of phases has no other structure of this formula, so none was compared.", "r²SCAN+U+rVV10 can choose the wrong magnetic order, or give one to a crystal that really has none."], "caution": "Some of these results are doubtful; see the notes after them.", "values": {"formation_energy_eV_per_atom": -0.67, "energy_above_hull_meV_per_atom": 87, "band_gap_eV": 0.0, "states_at_fermi_level_per_eV_per_atom": 0.37, "unenhanced_sommerfeld_coefficient_mJ_per_K2_per_mol_of_atoms": 0.87, "density_g_per_cm3": 4.7, "volume_Å3_per_atom": 24.86, "magnetic_order": "ferromagnetic", "kind_of_order_is_decided_in_this_method": true, "net_moment_μB_per_formula_unit": 2.72, "formation_energy_with_spin_orbit_eV_per_atom": -0.672, "band_gap_with_spin_orbit_eV": 0.0, "states_at_fermi_level_with_spin_orbit_per_eV_per_atom": 0.42, "dimensions_of_bonding": 3, "is_polar": false, "nearest_neighbours_Å": {"Mn–Cl": 2.3, "Ag–Cl": 2.53, "Ag–I": 2.79}, "neighbours": {"Ag1": "4 Cl at 2.74 Å and 2 I at 2.79 Å [AgCl₄I₂ octahedron, angles 86 to 94°]", "Ag2": "4 Cl (2 at 2.53 and 2 at 2.92 Å) and 2 I at 2.80 Å [AgCl₄I₂ octahedron, uneven bonds, angles 77 to 103°]", "Mn": "6 Cl (2 at 2.30 and 4 at 2.52 Å) [MnCl₆ octahedron]", "I": "3 Ag (1 at 2.79 and 2 at 2.80 Å)", "Cl1": "1 Mn at 2.30 Å and 2 Ag at 2.92 Å", "Cl2": "1 Mn at 2.52 Å and 2 Ag at 2.53 and 2.74 Å"}, "shortest_distances_of_other_pairs_Å": {"Ag–Ag": 3.74, "Ag–Mn": 3.84}, "lowest_mixture_of_other_formulas": [{"formula": "Ag3Cl4", "space_group": "P-1", "share_of_atoms": 0.583, "formation_energy_eV_per_atom": -0.596, "structure_is_by_analogy": true}, {"formula": "MnCl2", "space_group": "R-3m", "share_of_atoms": 0.25, "formation_energy_eV_per_atom": -1.635, "structure_is_from": "the Materials Project"}, {"formula": "I2", "share_of_atoms": 0.167}], "energy_above_that_mixture_meV_per_atom": 87}, "structure": {"cell": {"a": 13.427, "b": 7.475, "c": 5.958, "beta": 86.3}, "sites": [["Ag", "2a", 0, 0, 0], ["Ag", "4f", 0.25, 0.25, 0.5], ["Mn", "2d", 0, 0.5, 0.5], ["I", "4i", 0.1838, 0, 0.1931], ["Cl", "4i", 0.365, 0, 0.7568], ["Cl", "8j", 0.0822, 0.2573, 0.7173]], "relaxed_in": "r²SCAN+U+rVV10 (U = 1.7 eV on Mn)", "before_relaxation": {"source": "a calculated one from the Alexandria database", "space_group": "C2/m", "cell": {"a": 13.947, "b": 7.524, "c": 6.051, "beta": 91.92}, "sites": [["Ag", "2a", 0, 0, 0], ["Ag", "4f", 0.25, 0.25, 0.5], ["Mn", "2d", 0, 0.5, 0.5], ["I", "4i", 0.1858, 0, 0.1833], ["Cl", "4i", 0.3711, 0, 0.723], ["Cl", "8j", 0.0725, 0.2804, 0.7148]]}}, "notes_on_the_results": {"notes": ["Through its 2 I and 4 Cl, Ag1 shares corners with 8 Ag (Ag–Cl/I–Ag 127 to 128°) and 4 Mn. Through its 2 I and 4 Cl, Ag2 shares edges with 2 Ag and 2 Mn, and corners with 4 Ag (Ag–Cl/I–Ag 127 to 128°). Through its 6 Cl, Mn shares edges with 4 Ag, and corners with 4 Ag.", "Occupations of the d shells' natural orbitals, out of 1 for each spin, with U = 1.7 eV on Mn: Mn, majority 1.00 × 2, 0.99, 0.98, 0.75 and minority 0.19, 0.12, 0.05 × 2, 0.03.", "The electrons with a U may settle in several states, and this is the lowest that a search found in this cell.", "The crystal comes out as a metal with its U, which suits insulators: a U favours moments, and an order of charges or orbitals that would open a gap can be missed."]}, "run_times": {"relaxation_and_ground_state": ["The learned potential PET-OMat, first guess at the structure, which DFT may not use (12 atoms): 9 s on 4 vCPUs (Intel Xeon).", "r²SCAN+U+rVV10 single point, 8 runs (12 atoms, spin-polarised): from 28 s (24 k-points, light settings) to 44 s (30 k-points) on 4 vCPUs (Intel Xeon), summing to 4.5 min.", "r²SCAN+U+rVV10 single point, 20 runs (spin-polarised): from 10 s (12 atoms, 96 k-points, light settings) to 2.4 min (24 atoms, 168 k-points) on 16 vCPUs, summing to 11 min.", "r²SCAN+U+rVV10 search for the lowest filling of the orbitals, 2 runs (12 atoms, 9 k-points, spin-polarised, light settings): 37 to 48 s each on 4 vCPUs (Intel Xeon).", "r²SCAN+U+rVV10 relaxation, 2 runs (12 atoms, spin-polarised): 31 s (144 k-points, 2 steps) and 76 s (120 k-points, 10 steps) on 16 vCPUs (Intel Xeon).", "r²SCAN+U+rVV10 single point with band energies (12 atoms, 336 k-points, bands at 229 k-points, spin-polarised): 91 s on 16 vCPUs (Intel Xeon).", "r²SCAN+U+rVV10 single point with density of states (12 atoms, 64 k-points, 512-point k-mesh for the density of states, spin-polarised): 40 s on 16 vCPUs (Intel Xeon).", "r²SCAN+U+rVV10+SOC single point with density of states (12 atoms, 64 k-points, 512-point k-mesh for the density of states): 98 s on 16 vCPUs (Intel Xeon).", "Together these used 4.8 vCPU-hours."]}}